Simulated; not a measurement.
{"formula": "RbPaS3", "space_group": "Pm-3m", "property": "refractive index and optical absorption", "method": {"name": "r²SCAN+rVV10 by independent particles, moved to HSE06's gap, without excitons, local fields, phonons or spin–orbit coupling", "program": "dft", "known_error": "In our tests on 54 crystals with direct gaps over 1.2 eV, it missed the refractive index measured below the gap by 3% on average, while Abbe numbers were about a quarter too high, and absorption near the edge was often only half the measured."}, "notes": ["r²SCAN+rVV10 misplaces the f levels of Pa, so the transitions from or to them are unreliable.", "The onsets share the error of HSE06's gap. In our three tests on gaps that end in an empty f level, HSE06 without spin–orbit coupling lay 0 to 1.1 eV above the measured optical gap.", "The remaining notes are on the crystal's structure and ground state.", "Few compounds of Pa have been made, so a missing competing phase is likelier than usual.", "The gap in r²SCAN+rVV10 is typically 20 to 30% too narrow, by our tests.", "With spin–orbit coupling a gap in r²SCAN+rVV10 is usually too narrow, so it needn't be nearer the real one than the gap without."], "caution": "Some of these results are doubtful; see the notes after them.", "structure": {"cell": {"a": 5.238}, "sites": [["Rb", "1a", 0, 0, 0], ["Pa", "1b", 0.5, 0.5, 0.5], ["S", "3c", 0, 0.5, 0.5]], "relaxed_in": "r²SCAN+rVV10", "starting_structure": "a calculated one from the Open Quantum Materials Database"}, "values": {"refractive_index_at_long_wavelengths": 2.6, "electronic_permittivity": 6.77, "refractive_index_at_589_nm": 3.63, "abbe_number": null, "onset_of_direct_absorption_at_1_per_μm_eV": 2.13, "onset_above_band_gap_eV": 0.0, "onset_of_direct_absorption_at_10_per_μm_eV": 2.18, "direct_absorption_at_589_nm_per_μm": 0, "efficiency_of_an_ideal_solar_cell_0.5_μm_thick_by_direct_absorption_percent": 19.9}, "ground_state": {"method": "r²SCAN+rVV10", "program": "dft", "energy_above_hull_meV_per_atom": 0, "magnetic_order": "none"}, "notes_on_the_results": {"notes": ["Every transition is moved up by 0.63 eV, which makes the least direct gap 2.13 eV, as in HSE06. That is also its band gap.", "The transition across r²SCAN+rVV10's least direct gap, at R, is allowed: its Kane energy 2|p|²/m is 1.05 eV, as a mean over polarisations. Several states lie at each end, and the Kane energy is summed over those at one end. Another strong transition lies only 0.06 eV higher, and isn't counted.", "Up to 9 eV, the mean ε₂, smoothed by 0.1 eV, has peaks of 8.2 at 2.4 eV, 8.4 at 4.5 eV, 5.3 at 5.3 eV and 5.3 at 8.1 eV.", "The index doesn't rise from 656 nm to 486, where it is 3.11 and 2.76, so it has no Abbe number.", "Sunlight (AM1.5G) offers 11.9 mA/cm² above the band gap of 2.13 eV, of which a film 500 nm thick on a mirror, with no reflection at its front, absorbs 11.8. With only the radiative loss of a perfect absorber with that gap, a film's efficiency would be 19.9%.", "Spin–orbit coupling, which is left out, narrows the least direct gap by 0.24 eV, and may move the onsets by as much. The absorption at 589 nm could then be much stronger."]}, "run_times": {"this_property": ["HSE06 single point with band energies (5 atoms, 5×5×5 k-mesh, bands at 3 k-points): 28 s on 16 vCPUs (AMD EPYC).", "r²SCAN+rVV10 single point with independent-particle optics (5 atoms, 108 k-points, 59 bands, k·p interpolation between the k-points): 13 s on 4 vCPUs (AMD EPYC).", "r²SCAN+rVV10 single point with independent-particle optics (5 atoms, 108 k-points, 1 k-point for the optics, 21 empty bands): 6 s on 4 vCPUs (AMD EPYC).", "Together these used 8.7 vCPU-minutes."]}}